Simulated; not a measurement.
{"title": "In in place of Al, by its depth in H-covered AlN(0001)-2×2 with N adatoms", "sort": "surface segregation", "process": "epitaxy on AlN from the vapour, or its doping, pretreatment or contamination", "equation": "In (deep) + Al (shallow) → In (shallow) + Al (deep)", "surface": "H-covered AlN(0001)-2×2 with N adatoms: the face that ends in Al, with one adatom over a hollow and one rest atom in each 2×2 unit. Each dangling bond bears H.", "series": [{"series": "surface segregation, as the crystal changes (dopant: In; its sublattice: cation sites; face: (0001)-2×2 with N adatoms; cover: H)", "what_changes": "the crystal", "here": "AlN"}, {"series": "surface segregation, as the face changes (dopant: In; its sublattice: cation sites; crystal: AlN; cover: H)", "what_changes": "the face", "here": "(0001)-2×2 with N adatoms"}, {"series": "surface segregation, as the dopant changes (its sublattice: cation sites; crystal: AlN; face: (0001)-2×2 with N adatoms; cover: H)", "what_changes": "the dopant", "here": "In"}], "method": {"slab": "The slab has 10 atomic layers, and was built at the bulk's r²SCAN+rVV10 lattice constants. Its lowest two layers are held, as is the underside's ending of H on three dangling bonds in four and BF₃ on the fourth. The top's reconstruction and cover were chosen, and weren't tested against others. The dopant was relaxed from the lattice's sites. No other form, such as an interstitial, was searched for. For this record DFT relaxed all but the 45 held atoms of the slab's 150 (Al₅₉InB₃N₆₃H₁₅F₉), in a periodic cell of 10.75 by 10.75 Å at 120° (1.00 nm²) that is 27.5 Å high. Any DFT that went into making the slab beforehand, as for its lattice constants, was done in our DFT code, another plane-wave PAW code.", "dft": "Plane-wave PAW DFT in VASP 6.6.1, with a cutoff of 500 eV, a 2×2 mesh of k-points shifted from Γ by 0.5 and 0.5 of a step, Gaussian smearing of 0.02 eV and a dipole correction. The PAW datasets are VASP's Al, B_GW, F_GW_new, H_GW, In_d and N_GW_new, whose projectors are applied in real space on slabs. Structures were converged on r²SCAN+rVV10's own forces, to 0.03 eV/Å unless a doubt says otherwise, by our optimiser, in which a learned potential only chooses the next point. Each energy is then a single point from a fresh start, with its total moment held at a whole number. Where a closed shell on a slab had orbitals that polarise easily, or a narrow gap, a start with opposed moments was tried too, and a triplet if that won, if the gap was narrow or, in r²SCAN+rVV10, if one atom had filled and empty levels close together. A molecule with a small gap was tried at other total moments. Other methods began from r²SCAN+rVV10's moments, and on a slab kept an open shell's total. The lowest state is given, and that search can miss a lower one. The values in HSE06-D3(BJ), rev-vdW-DF2 and RPBE are such single points on r²SCAN+rVV10's structures, and not those methods' own minima or saddles. RPBE has no dispersion term, so can put a state that dispersion binds, as it does a large adsorbed molecule, far too high. Short launches in RPBE start each run, seed its spins, and print the charges of r²SCAN+rVV10's orbitals, which they then hold still. Their energies and forces, of which VASP can warn, aren't used.", "search": "Each slab was relaxed by DFT from the built lattice, with no search for rebuilt forms, so a lower form may exist."}, "known_errors": ["This sort of step missed our check against measurements. Against 6 measured segregation enthalpies on Si(001) and Ge(001), r²SCAN+rVV10 was off by 0.29 eV on average (53% of their mean size), and too low in 4. On the same structures the error was 0.30 eV (53%) in HSE06-D3(BJ), 0.26 eV (47%) in rev-vdW-DF2, 0.28 eV (51%) in RPBE. Of 9 differences over 0.3 eV between those cases, r²SCAN+rVV10 had the right sign in 8, and was off by 0.39 eV (72%) on average. The references are all one laboratory's, from growth that may not have reached equilibrium, and no compound was checked. These checks, and any counts of repeated searches, are from calculations in our DFT code, another code. On our DFT code's structures for 81 cases, VASP's barriers and energies differed from that code's by a mean 0.016 eV in r²SCAN+rVV10 (1.4% of their mean size), by 0.009 eV or less in HSE06-D3(BJ) and RPBE (under 1%), and by 0.031 eV in rev-vdW-DF2 (3%). In the 38 quickest of 64 cases that were repeated whole, r²SCAN+rVV10's values differed by a median 0.013 eV (1%). But three of those searches ended with another path or site, and had values up to fourfold, or 1.5 eV, apart.", "In our DFT code, a finer k-mesh moved barriers and reaction energies by under 0.01 eV on average (under 1%), and by 0.17 eV at most.", "Segregation energies can depend more on the k-mesh than that average, where the dopant gives a carrier. A dopant can also give its carrier to the surface's own states, and its energy then needn't have levelled off by the deep reference's layer. Those tests were in our DFT code.", "Energies are electronic ones, extrapolated to no smearing, with no zero-point, thermal or entropy terms and no spin–orbit coupling. They hold for this slab and coverage, and the slab's size wasn't varied for this case."], "values": [{"quantity": "segregation energy to the top atomic layer (a covered site)", "definition": "The neutral slab's energy with the In atom there, less that with it in the fifth atomic layer, so it's negative where the shallower site is favoured. There is one In atom to 100 Å² of the face, so neither state is the dilute bulk's. Where a layer has several such sites, the lowest counts. In a covered site the In atom starts bonded to that site's H.", "eV": {"r²SCAN+rVV10": -0.68, "HSE06-D3(BJ)": -0.64, "rev-vdW-DF2": -0.68, "RPBE": -0.73}, "agreement": "The slab's 3 methods with dispersion agree on the sign, and span 0.04 eV, or 6% of r²SCAN+rVV10's value. RPBE, without dispersion, has the same sign as r²SCAN+rVV10."}, {"quantity": "segregation energy to the top atomic layer (a site that bears an adatom)", "definition": "As for the value before, at this site.", "eV": {"r²SCAN+rVV10": -1.05, "HSE06-D3(BJ)": -1.01, "rev-vdW-DF2": -1.0, "RPBE": -1.05}, "agreement": "The slab's 3 methods with dispersion agree on the sign, and span 0.05 eV, or 5% of r²SCAN+rVV10's value. RPBE, without dispersion, has the same sign as r²SCAN+rVV10."}, {"quantity": "segregation energy to the third atomic layer", "definition": "As for the value before, at this site.", "eV": {"r²SCAN+rVV10": -1.08, "HSE06-D3(BJ)": -1.03, "rev-vdW-DF2": -1.03, "RPBE": -1.08}, "agreement": "The slab's 3 methods with dispersion agree on the sign, and span 0.05 eV, or 5% of r²SCAN+rVV10's value. RPBE, without dispersion, has the same sign as r²SCAN+rVV10."}], "notes": ["HSE06-D3(BJ)'s exact exchange is on VASP's coarser grid (PRECFOCK = Fast). "], "states": {"about": "All of these are r²SCAN+rVV10's, unless a key names another method. An atom's number is its place in the cell, and a bonded neighbour is any atom within about 1.3 times the sum of the covalent radii, which at a saddle can be a mere contact. A slab's gap and edges are those of the whole thin slab at its k-points, surface states and underside included, so they aren't the material's own. Those points omit Γ, so they can overstate even the slab's gap, and serve only to compare states. The dipole is the whole cell's, and is positive where its positive end is on top. Bader's charges are from VASP's smooth valence density, in basins that critic2 found, and in tests lay up to 0.23 e from those of our DFT code (about 6% of Si's, and 10% of H's). ", "each": [{"state": "In in the top atomic layer (a covered site)", "formula": "Al₅₉InB₃N₆₃H₁₅F₉", "forms_relaxed_by_dft": 1, "bonded_neighbours_Å": {"In3": "H150 1.73, N17 2.12, N15 2.12, N13 2.12"}, "bader_charges_e": {"In3": 1.34}, "gap_eV": {"r²SCAN+rVV10": 4.19, "HSE06-D3(BJ)": 4.94}, "band_edges_from_the_vacuum_eV": {"r²SCAN+rVV10": {"highest_filled": -6.16, "lowest_empty": -1.98}, "HSE06-D3(BJ)": {"highest_filled": -6.71, "lowest_empty": -1.77}}, "dipole_e_Å": 1.01, "positions_Å": "In3 0.90 1.55 18.89; N13 1.83 -0.06 17.88; N15 -0.97 1.55 17.88; N17 1.83 3.17 17.88; H150 0.90 1.55 20.62"}, {"state": "In in the top atomic layer (a site that bears an adatom)", "formula": "Al₅₉InB₃N₆₃H₁₅F₉", "forms_relaxed_by_dft": 1, "bonded_neighbours_Å": {"In6": "N17 2.15, N20 2.15, N16 2.17, N143 2.21"}, "bader_charges_e": {"In6": 1.5}, "gap_eV": {"r²SCAN+rVV10": 3.49, "HSE06-D3(BJ)": 4.29}, "band_edges_from_the_vacuum_eV": {"r²SCAN+rVV10": {"highest_filled": -6.03, "lowest_empty": -2.54}, "HSE06-D3(BJ)": {"highest_filled": -6.54, "lowest_empty": -2.24}}, "dipole_e_Å": 1.02, "positions_Å": "In6 3.55 3.17 18.91; N16 4.59 1.37 18.32; N17 1.64 3.10 17.91; N20 4.56 4.78 17.91; N143 2.57 4.87 19.93"}, {"state": "In in the third atomic layer", "formula": "Al₅₉InB₃N₆₃H₁₅F₉", "forms_relaxed_by_dft": 2, "bonded_neighbours_Å": {"In28": "N42 2.14, N37 2.14, N40 2.14, N16 2.29"}, "bader_charges_e": {"In28": 1.5}, "gap_eV": {"r²SCAN+rVV10": 4.09, "HSE06-D3(BJ)": 4.86}, "band_edges_from_the_vacuum_eV": {"r²SCAN+rVV10": {"highest_filled": -6.32, "lowest_empty": -2.23}, "HSE06-D3(BJ)": {"highest_filled": -6.84, "lowest_empty": -1.98}}, "dipole_e_Å": 1.04, "positions_Å": "N16 4.48 1.55 18.67; In28 4.48 1.55 16.38; N37 3.52 -0.11 15.43; N40 6.40 1.55 15.43; N42 3.52 3.21 15.44"}, {"state": "In in the fifth atomic layer", "formula": "Al₅₉InB₃N₆₃H₁₅F₉", "forms_relaxed_by_dft": 2, "bonded_neighbours_Å": {"In54": "N64 2.09, N42 2.10, N65 2.11, N68 2.11"}, "bader_charges_e": {"In54": 1.52}, "gap_eV": {"r²SCAN+rVV10": 4.31, "HSE06-D3(BJ)": 5.04}, "band_edges_from_the_vacuum_eV": {"r²SCAN+rVV10": {"highest_filled": -6.33, "lowest_empty": -2.02}, "HSE06-D3(BJ)": {"highest_filled": -6.87, "lowest_empty": -1.83}}, "dipole_e_Å": 1.0, "positions_Å": "N42 3.59 3.09 15.76; In54 3.59 3.09 13.66; N64 4.57 1.39 12.91; N65 1.62 3.11 12.93; N68 4.56 4.81 12.93"}]}, "run_times": ["r²SCAN+rVV10 relaxation in VASP, with the learned potential PET-MAD choosing the steps, 6 runs (150 atoms): 1,012 to 1,678 s each on 32 vCPUs (AMD EPYC, Intel Xeon).", "r²SCAN+rVV10 single point in VASP, after a rough start in RPBE, 6 runs (150 atoms): 428 to 578 s each on 32 vCPUs (AMD EPYC, Intel Xeon).", "rev-vdW-DF2 single point in VASP, after a rough start in RPBE, 4 runs (150 atoms): 256 to 829 s each on 32 vCPUs (AMD EPYC, Intel Xeon).", "RPBE single point in VASP, after a rough start in RPBE, 4 runs (150 atoms): 202 to 1,174 s each on 32 vCPUs (AMD EPYC, Intel Xeon).", "HSE06-D3(BJ) single point in VASP, after a rough start in RPBE, 4 runs (150 atoms): 2,180 to 3,010 s each on 32 vCPUs (AMD EPYC)."]}